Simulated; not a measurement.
{"formula": "YTeF", "space_group": "P4/nmm", "property": "refractive index and optical absorption", "method": {"name": "r²SCAN by independent particles, moved to HSE06's gap, without excitons, local fields, phonons or spin–orbit coupling", "program": "dft", "known_error": "In our tests on 54 crystals with direct gaps over 1.2 eV, it missed the refractive index measured below the gap by 3% on average, while Abbe numbers were about a quarter too high, and absorption near the edge was often only half the measured."}, "notes": ["Local fields would lower the index and the absorption most for light polarised perpendicular to its layers. In our tests on four layered semiconductors, that index less the one within the layers was 0.2 to 0.6 too high, so a large birefringence may be half the real one, and a small one many times too small or of the wrong sign. If p, d or f levels of Te form a band edge, spin–orbit coupling mixes them, which can brighten a weak or forbidden transition, though not one that parity forbids, and can shrink the spread between polarisations.", "The onsets share the error of HSE06's gap. In our tests on 150 semiconductors to which it gave 1 to 4 eV, HSE06 missed the measured gap by 0.3 eV on average, and was up to about 1 eV too narrow in ionic ones.", "The remaining notes are on the crystal's structure and ground state.", "The gap in r²SCAN is typically 20 to 30% too narrow, by our tests.", "With spin–orbit coupling a gap in r²SCAN is usually too narrow, so it needn't be nearer the real one than the gap without."], "caution": "Some of these results are doubtful; see the notes after them.", "structure": {"origin_choice": 2, "cell": {"a": 3.892, "c": 9.146}, "sites": [["Y", "2c", 0.25, 0.25, 0.1624], ["Te", "2c", 0.25, 0.25, 0.6824], ["F", "2a", 0.75, 0.25, 0]], "relaxed_in": "r²SCAN", "starting_structure": "a calculated one from the Alexandria database"}, "values": {"refractive_index_at_long_wavelengths": 2.6, "electronic_permittivity": 6.76, "refractive_index_at_589_nm": 2.88, "refractive_index_at_589_nm_by_polarisation": {"across c": 3.09, "along c": 2.43}, "birefringence_at_long_wavelengths": 0.479, "birefringence_at_589_nm": 0.665, "abbe_number": null, "onset_of_direct_absorption_at_1_per_μm_eV": 1.73, "onset_above_band_gap_eV": 0.04, "onset_of_direct_absorption_at_10_per_μm_eV": 3.02, "direct_absorption_at_589_nm_per_μm": 6.1, "efficiency_of_an_ideal_solar_cell_0.5_μm_thick_by_direct_absorption_percent": 27.4}, "ground_state": {"method": "r²SCAN", "program": "dft", "energy_above_hull_meV_per_atom": 98, "magnetic_order": "none"}, "notes_on_the_results": {"notes": ["Every transition is moved up by 0.36 eV, which makes the least direct gap 1.70 eV, as in HSE06. That is also its band gap.", "The transition across r²SCAN's least direct gap, at Γ, is forbidden or nearly so: its Kane energy 2|p|²/m is under 0.01 eV. The first transition at that point whose mean Kane energy is 1 eV or more lies 0.32 eV higher.", "Some polarisation reaches 1 per μm at 1.73 eV, and at 3.11 eV all of them do, a spread of 1.39 eV. By axis, it is first reached at 1.73 eV across c and 3.11 eV along c.", "Up to 9 eV, the mean ε₂, smoothed by 0.1 eV, has peaks of 1.5 at 2.2 eV, 9.3 at 4.1 eV and 7.7 at 6.1 eV.", "Light of 589 nm lies above the direct gap, so the index there is the real part of a complex one, which we haven't tested and which can change fast with the wavelength. The mean index rises by 0.0384 from 656 to 486 nm, for an Abbe number of 48.9, which doesn't count, since the crystal absorbs at or near those wavelengths.", "Sunlight (AM1.5G) offers 22.6 mA/cm² above the band gap of 1.70 eV, of which a film 500 nm thick on a mirror, with no reflection at its front, absorbs 21.4. With only the radiative loss of a perfect absorber with that gap, a film's efficiency would be 27.4%.", "Spin–orbit coupling, which is left out, narrows the least direct gap by 0.29 eV, and may move the onsets by as much. The absorption at 589 nm could then be much stronger.", "The remaining notes are on the crystal's structure and ground state.", "The crystal's relaxation moved far from the starting structure.", "Another structure of this formula, one built by analogy in space group P2_1/m, lies 49 meV per atom below the crystal."]}, "run_times": {"this_property": ["HSE06 single point with band energies (6 atoms, 147 k-points, bands at 3 k-points): 17 s on 16 vCPUs (AMD EPYC).", "r²SCAN single point with independent-particle optics (6 atoms, 147 k-points, 71 bands, k·p interpolation between the k-points): 21 s on 4 vCPUs (AMD EPYC).", "r²SCAN single point with independent-particle optics (6 atoms, 147 k-points, 1 k-point for the optics, 20 empty bands): 6 s on 4 vCPUs (AMD EPYC).", "Together these used 6.3 vCPU-minutes."]}}